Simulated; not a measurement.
{"formula": "Hf2N2Se", "space_group": "P-3m1", "property": "lattice thermal conductivity", "of": {"temperature_K": 600}, "method": {"name": "the phonons' Boltzmann equation with three-phonon, four-phonon and isotope scattering, and wave-like tunnelling between branches, on forces from r²SCAN", "program": "The DFT code, phono3py 4.13 and FourPhonon 1.3, with our own scripts for the force constants", "known_error": "In our test of r²SCAN near 300 K on 44 crystals that are bonded in three dimensions, it lay typically 13% above single crystals' measured values and 50% above polycrystals', and one in ten was off by a factor of 2."}, "notes": ["The crystal is taken as perfectly ordered, and any mixing of its elements on one kind of site, as in a solid solution, would usually lower the conductivity, and greatly if their masses differ widely.", "The conductivity is a mean over directions, for the perfect lattice as it is at 0 K, whether or not that survives to this temperature.", "The force constants were fitted to the forces in 114 randomly displaced supercells, with Born charges found by perturbation theory with r²SCAN.", "The strongest bonds set the cubic forces' share, which says little of a loosely held atom.", "The carriers' medians are weighted by the heat that each mode carries, and that of the free path needn't be the product of the other two. These medians follow whichever modes still carry the heat, so more scattering can raise them.", "The carriers' speed along a direction is only its part that way, and the figures that name no direction are of the mean.", "Branches are counted from the lowest at each wavevector.", "The phonons' mesh has 2,601 wavevectors, and a listed mode's share of the heat is that of all its equivalent wavevectors together. The modes nearest Γ also stand for the longer waves that the mesh misses, so their shares, and those of the lowest frequencies, depend on the mesh. The four-phonon rates are sampled at random, so the lifetime and share of a mode that is scattered mostly that way can be far off.", "Tunnelling between branches is in the conductivity, and is left out of the shares of the heat and of the medians.", "The grains' walls are taken to scatter every phonon. The values by axis within one grain include tunnelling.", "Wavevectors q are in the reciprocal axes of the conventional cell.", "The values leave out spin–orbit coupling."], "caution": "The crystal's structure or ground state is in some doubt; see the notes after the results.", "structure": {"cell": {"a": 3.611, "c": 6.631}, "sites": [["Hf", "2d", "1/3", "2/3", 0.3049], ["N", "2d", "1/3", "2/3", 0.6308], ["Se", "1a", 0, 0, 0]], "relaxed_in": "r²SCAN", "starting_structure": "a calculated one from the Materials Project"}, "values": {"conductivity_W_per_m_K": 6.8, "conductivity_by_axis_W_per_m_K": {"a": 8.4, "b": 8.4, "c": 3.6}, "isotopically_pure_conductivity_W_per_m_K": 6.9, "conductivity_in_100_nm_grains_W_per_m_K": 5.5, "conductivity_by_axis_within_one_100_nm_grain_W_per_m_K": {"a": 6.8, "b": 6.8, "c": 2.8}, "frequency_below_which_heat_is_carried_in_100_nm_grains_cm-1": {"50%": 106, "90%": 201}, "percent_of_heat_by_the_lowest_three_branches_in_100_nm_grains": 66, "lattice_thermal_diffusivity_mm2_per_s": 2.6, "isochoric_heat_capacity_MJ_per_m3_K": 2.59, "heat_carriers": {"median_free_path_nm": 15, "median_speed_km_per_s": 2.3, "median_lifetime_ps": 6.8, "percent_of_heat_capacity_that_carries_half_the_heat": 4.6}, "heat_carriers_along_the_best_direction": {"median_speed_km_per_s": 1.7, "median_lifetime_ps": 6.8, "percent_of_heat_capacity_that_carries_half_the_heat": 3.1}, "heat_carriers_along_the_worst_direction": {"median_speed_km_per_s": 1.6, "median_lifetime_ps": 6.7, "percent_of_heat_capacity_that_carries_half_the_heat": 1.3}, "frequency_below_which_heat_is_carried_cm-1": {"50%": 96, "90%": 189}, "percent_of_heat_by_frequency_cm-1": {"0 to 50": 19, "50 to 100": 33, "100 to 150": 31, "150 to 200": 9, "200 to 250": 2, "250 to 300": 0, "300 to 350": 0, "350 to 400": 0, "400 to 450": 1, "over 450": 5}, "percent_of_heat_by_branch": {"1": 21, "2": 25, "3": 25, "4": 5, "5": 4, "6": 3, "7 to 15": 16}, "modes_that_carry_the_most_heat": [{"branch": 3, "at": "q = (1/17, 0, 0)", "equivalent_wavevectors": 6, "frequency_cm-1": 34, "speed_km_per_s": 5.3, "lifetime_ps": 32, "percent_of_heat": 3.4}, {"branch": 1, "at": "q = (1/17, 0, 0)", "equivalent_wavevectors": 6, "frequency_cm-1": 17, "speed_km_per_s": 2.8, "lifetime_ps": 93, "percent_of_heat": 2.7}, {"branch": 1, "at": "q = (0, 1/17, 1/9)", "equivalent_wavevectors": 6, "frequency_cm-1": 26, "speed_km_per_s": 3.1, "lifetime_ps": 70, "percent_of_heat": 2.1}, {"branch": 2, "at": "q = (1/17, 0, 1/9)", "equivalent_wavevectors": 6, "frequency_cm-1": 26, "speed_km_per_s": 3.1, "lifetime_ps": 40, "percent_of_heat": 1.2}, {"branch": 3, "at": "q = (1/17, 1/17, 0)", "equivalent_wavevectors": 6, "frequency_cm-1": 57, "speed_km_per_s": 5.0, "lifetime_ps": 14, "percent_of_heat": 1.0}, {"branch": 3, "at": "q = (1/17, 0, 1/9)", "equivalent_wavevectors": 6, "frequency_cm-1": 45, "speed_km_per_s": 5.1, "lifetime_ps": 12, "percent_of_heat": 1.0}, {"branch": 3, "at": "q = (1/17, 1/17, 1/9)", "equivalent_wavevectors": 12, "frequency_cm-1": 63, "speed_km_per_s": 4.8, "lifetime_ps": 7.8, "percent_of_heat": 0.9}, {"branch": 3, "at": "q = (0, 0, 1/9)", "equivalent_wavevectors": 2, "frequency_cm-1": 29, "speed_km_per_s": 5.1, "lifetime_ps": 28, "percent_of_heat": 0.9}], "heat_capacity_weighted_anharmonic_linewidth_percent_of_frequency": 1.7, "cubic_forces_at_classical_thermal_displacements_percent_of_harmonic": 18, "four_phonon_percent_of_heat_carrying_phonons_scattering": 17, "tunnelling_percent_of_conductivity": 2}, "ground_state": {"method": "r²SCAN", "program": "dft", "energy_above_hull_meV_per_atom": 14, "magnetic_order": "none"}, "notes_on_the_results": {"notes": ["The conductivity would be 34% higher without four-phonon scattering, and 6% lower in the relaxation-time approximation.", "Our own correction for the longest sound waves, which phono3py's mesh samples poorly, gives 6% of the conductivity.", "By the fitted force constants, the lowest optical mode at Γ is 114 cm⁻¹, moving the atoms mostly perpendicular to c, with 83% of its kinetic energy on Se and 17% on Hf; and the lowest mode of the waves that double the cell, at A, is 57 cm⁻¹, moving the atoms mostly perpendicular to c, with 94% of its kinetic energy on Hf. A mode can be low because its atoms are heavy, so these shares needn't show which atom is held most loosely.", "A separate calculation of its harmonic spectrum, by frozen waves, found no imaginary mode at its own wavevectors.", "The remaining notes are on the crystal's structure and ground state.", "The crystal lies 14 meV per atom above another structure of this formula, one built by analogy with a form of Zr₂N₂Se, in space group P6_3/mmc.", "At its size, the gap in r²SCAN is typically 20 to 40% too narrow, by our tests, and can be under half the real one."]}, "run_times": {"this_property": ["Drawing of randomly displaced supercells: 1 s on 4 vCPUs (AMD EPYC).", "r²SCAN single point, 114 runs: from 23 s (20 atoms, 20 k-points) to 2.5 min (30 atoms, 18 k-points) on 4 vCPUs (Intel Xeon), summing to 96 min.", "r²SCAN single point, 4 runs (30 atoms, 36 k-points): 29 to 44 s each on 16 vCPUs (Intel Xeon), summing to 2.2 min.", "r²SCAN DFPT permittivity and Born charges with their ground state (5 atoms, 243 k-points, further k-points of its own for the field's response): 59 s on 4 vCPUs (Intel Xeon).", "phono3py and FourPhonon, phonon Boltzmann transport with three-phonon scattering and randomly sampled four-phonon processes, after a fit of force constants to given forces (5 atoms, 2,601 three-phonon q-points): 2.7 min on 16 vCPUs (AMD EPYC).", "Together these used 7.8 vCPU-hours."]}}